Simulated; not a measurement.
{"formula": "Hf4GaN2", "space_group": "Cmcm", "property": "orbital make-up of the electronic states", "method": {"name": "r²SCAN, with Löwdin's projections of the states", "program": "our DFT code", "known_error": "In our tests on 61 crystals, our DFT code and VASP agreed within 0.05 eV on a centre and 1 point on a share nine times in ten, but another choice of orbitals often changes a share by 10 to 60% of itself, and typically moves a centre by 0.1 eV, or by 0.3 for an early metal's d and 0.7 for a metal's p."}, "notes": ["Our DFT code projects the states on free atoms' orbitals, made orthogonal by Löwdin's method, and our own script averages over energy, so counts and shares are approximate.", "A shell's centre is the mean energy of the middle 80% of its filled states, over all its element's atoms, and its marks are the means around their 10% and 90% points. Its count includes its share of the bonds, so a formally empty shell has one too.", "What a shell has below the lowest energy that is counted, as in the 2s bands of N, O and F, is left out, so its count can be short.", "Energies are from the Fermi level, and states are counted down to −12 eV, or −17 for Ga 4s. A shell may have gaps between its marks, so its centre is a mean and needn't be a level. Weight in a distant band can pull a mark far out, and the centre too.", "Densities of states are of both spins, and are converged to about 5%, except beside narrow peaks and in dips. Those at the Fermi level are averaged over about 0.1 eV, so beside a steep edge they take in its tail.", "The rest of the states lies in shells that aren't named, such as most elements' outer s, or in no orbital, as between the atoms. Most metals' empty p shells aren't projected on, so their neighbours' counts and shares take in part of that weight.", "These states are calculated without spin–orbit coupling, which would split Hf 5d."], "values": {"filled_shells": {"Hf 5d": {"electrons_per_atom": 2.8, "centre_eV": -3.05, "lower_mark_eV": -6.6, "upper_mark_eV": -0.7}, "Ga 4s": {"electrons_per_atom": 1.1, "centre_eV": -7.44, "lower_mark_eV": -8.8, "upper_mark_eV": -4.6}, "Ga 4p": {"electrons_per_atom": 2.5, "centre_eV": -2.89, "lower_mark_eV": -5.7, "upper_mark_eV": -1.4}, "N 2p": {"electrons_per_atom": 4.1, "centre_eV": -5.54, "lower_mark_eV": -6.9, "upper_mark_eV": -4.0}}, "states_at_the_fermi_level_per_eV_per_atom": 0.31, "mean_states_per_eV_per_atom_in_ranges_from_the_fermi_level": {"−1.5 to 0 eV": 0.37, "−0.3 to 0 eV": 0.27, "0 to 0.3 eV": 0.37, "0 to 1.5 eV": 0.42}, "shares_at_the_fermi_level_percent": {"Hf 5d": 83, "Ga 4p": 7, "N 2p": 5, "the rest": 4}, "states_at_the_fermi_level_per_eV_per_atom_of_its_element": {"Hf 5d": 0.46, "Ga 4s": 0.008, "Ga 4p": 0.15, "N 2p": 0.06}}, "structure": {"cell": {"a": 3.334, "b": 11.041, "c": 11.367}, "sites": [["Hf", "4a", 0, 0, 0], ["Hf", "4c", 0, 0.4208, 0.25], ["Hf", "8f", 0, 0.2626, 0.6069], ["Ga", "4c", 0, 0.108, 0.25], ["N", "8f", 0, 0.3668, 0.0617]], "relaxed_in": "r²SCAN", "starting_structure": "a calculated one from the Alexandria database"}, "ground_state": {"method": "r²SCAN", "program": "our DFT code", "energy_above_hull_meV_per_atom": 51, "magnetic_order": "none"}, "notes_on_the_results": {"notes": ["Within 1.5 eV of the Fermi level the density of states, per eV and atom and averaged over about 0.1 eV, is highest (0.64) at −1.20 eV. It stays above half of that from −1.43 to −0.73 eV. Within 1.5 eV of the Fermi level it is lowest (0.26) at −0.25 eV."]}, "run_times": {"this_property": ["Our DFT code, r²SCAN single point with density of states (14 atoms, 363 k-points, 2,646-point k-mesh for the density of states): 78 s on 16 vCPUs (AMD EPYC)."]}}